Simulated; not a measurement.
{"formula": "HgGa2Br8", "space_group": "C2/m", "property": "refractive index and optical absorption", "method": {"name": "r²SCAN+rVV10 by independent particles, moved to HSE06's gap, without excitons, local fields, phonons or spin–orbit coupling", "program": "dft", "known_error": "In our tests on 54 crystals with direct gaps over 1.2 eV, it missed the refractive index measured below the gap by 3% on average, while Abbe numbers were about a quarter too high, and absorption near the edge was often only half the measured."}, "notes": ["Local fields would lower the index and the absorption most for light polarised perpendicular to its chains. If p, d or f levels of Hg form a band edge, spin–orbit coupling mixes them, which can brighten a weak or forbidden transition, though not one that parity forbids, and can shrink the spread between polarisations.", "The onsets share the error of HSE06's gap. In our tests on 31 oxides and halides of Zn, Cd, Ga, In, Ge, Sn or Sb, HSE06's gap was nearly always narrower than the measured one, by 0.55 eV on average.", "The remaining notes are on the crystal's structure and ground state.", "The gap of a halide in r²SCAN+rVV10 is typically 25 to 35% too narrow, by our tests."], "caution": "Some of these results are doubtful; see the notes after them.", "values": {"refractive_index_at_long_wavelengths": 1.96, "electronic_permittivity": 3.83, "refractive_index_at_589_nm": 2.03, "refractive_index_at_589_nm_by_polarisation": {"along b": 1.97, "at 43° from a": 2.04, "at 40° from c": 2.07}, "birefringence_at_long_wavelengths": 0.088, "birefringence_at_589_nm": 0.1, "abbe_number": 17, "onset_of_direct_absorption_at_1_per_μm_eV": 3.35, "onset_above_band_gap_eV": 0.14, "onset_of_direct_absorption_at_10_per_μm_eV": 3.7, "direct_absorption_at_589_nm_per_μm": 0, "efficiency_of_an_ideal_solar_cell_0.5_μm_thick_by_direct_absorption_percent": 2.0}, "structure": {"cell": {"a": 13.655, "b": 7.965, "c": 6.429, "beta": 93.17}, "sites": [["Hg", "2a", 0, 0, 0], ["Ga", "4i", 0.181, 0, 0.6232], ["Br", "4i", 0.1808, 0, 0.259], ["Br", "4i", 0.3408, 0, 0.751], ["Br", "8j", 0.0898, 0.2312, 0.7458]], "relaxed_in": "r²SCAN+rVV10", "starting_structure": "a calculated one from the Alexandria database"}, "ground_state": {"method": "r²SCAN+rVV10", "program": "dft", "energy_above_hull_meV_per_atom": 8, "magnetic_order": "none"}, "notes_on_the_results": {"notes": ["Every transition is moved up by 0.75 eV, which makes the least direct gap 3.22 eV, as in HSE06. That is also its band gap.", "The transition across r²SCAN+rVV10's least direct gap, at Γ, is forbidden or nearly so: its Kane energy 2|p|²/m is under 0.01 eV. The first transition at that point whose mean Kane energy is 1 eV or more lies 0.20 eV higher.", "Some polarisation reaches 1 per μm at 3.30 eV, and at 3.47 eV all of them do, a spread of 0.17 eV. The first polarisation lies along b and the last at 6° from a, 90° apart.", "Up to 10 eV, the mean ε₂, smoothed by 0.1 eV, has peaks of 1.7 at 4.2 eV, 2.6 at 5.3 eV, 5.0 at 7.8 eV and 5.4 at 9.3 eV.", "Spin–orbit coupling, which is left out, narrows the least direct gap by 0.08 eV, and may move the onsets by as much.", "The remaining notes are on the crystal's structure and ground state.", "The crystal's relaxation moved far from the starting structure.", "The crystal lies 8 meV per atom above another structure of this formula, one from Alexandria in space group C2/c."]}, "run_times": {"this_property": ["HSE06 single point with band energies (11 atoms, 36 k-points, bands at 3 k-points): 21 s on 16 vCPUs (Intel Xeon).", "r²SCAN+rVV10 single point with independent-particle optics (11 atoms, 48 k-points, 12-point k-mesh for the optics, 112 bands, k·p interpolation between the k-points): 76 s on 4 vCPUs (Intel Xeon).", "r²SCAN+rVV10 single point with independent-particle optics (11 atoms, 48 k-points, 1 k-point for the optics, 22 empty bands): 52 s on 4 vCPUs (Intel Xeon).", "Together these used 14 vCPU-minutes."]}}